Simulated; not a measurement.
{"material": "amorphous B₂Ti₂O₇ on AlGaAs₂", "family": "amorphous insulators on silicon, germanium and other cubic channels", "design": {"channel": "AlGaAs2", "host": "B", "guest": "Ti", "share": 0.5, "nitrogen": 0}, "what": "one periodic stack of amorphous B₂Ti₂O₇ and AlGaAs₂(001), with two interfaces", "formula": "Al24Ga24Ti26As40B26O103", "method": "A stack is periodic, with two abrupt interfaces on AlGaAs₂(001), and has no native oxide, interlayer, hydrogen or fixed charge. Both of the channel's faces end in Al and Ga. The insulator has just enough extra anions to take the electrons of the faces' cut bonds. The channel is an unstrained, ordered cell of eight atoms, and not a random alloy. The insulator was melted and quenched between the faces by the learned potential PET-MAD, with every mass set to 25 u, under restraints that keep the channel whole, its back bonds free of anions, the anions apart and the film unpolarised. Then r²SCAN relaxed it for up to about eight steps at one k-point, with the channel's inner planes held, and lined up the two sides by the potentials at their atoms. The insulator's edges are medians over 6 cells of the glass alone, which PET-MAD quenched and r²SCAN relaxed. They are from PBE0 with 1/ε∞ of exact exchange, in one snapshot of PET-MAD's zero-point and 300 K vibrations. The channel's edges are HSE06's at r²SCAN's lattice, with the valence edge raised as spin–orbit coupling raises r²SCAN's. The code is our DFT code, but for the channel's lattice and spin–orbit shift and the glass's ε∞, which are VASP's.", "check_against_measurements": {"summary": "This method failed its check, against internal photoemission from one group on 12 channels and photoemission from seven groups on silicon. Between channels, a change in the insulator's conduction edge over the channel's valence edge was 0.68 eV off (root mean square), where 0.5 was allowed and predicting no change gives 0.70. A change of insulator was 0.69 eV off for electrons, against 0.64, and 0.87 for holes, against 0.92. Without silica, both were about twice as far off as predicting no change. Against internal photoemission, the conduction edges of insulators other than silica lay 0.5 eV too low on silicon, on average, and 0.5 eV too high on germanium. Barriers for holes were 0.7 eV too high on average, and Al₂O₃'s and HfO₂'s on silicon 0.9 to 2.3 eV too high. Nine of the alloy channels weren't compared, SiGe among them. The channel's gap, which the barrier for electrons subtracts, is unchecked, as are the density, the permittivity and the bonds.", "properties": {}}, "caveats": ["The potential feels no long-range field, and it sets where the ions near the interface end up, and so the interface's dipole. Melting eight pairs again in r²SCAN moved their mean barriers by up to 0.7 eV, and the standard errors leave that out.", "A stack has a gap if r²SCAN gives it over 0.3 eV at its one k-point. The others are averaged in, and the mean is unsound if they are the majority.", "By our own rule, a cell is partly crystallised if its cations' strongest Bragg peak is over half a perfect crystal's. Glassy ones have 0.15 to 0.4 of it, and some lie between.", "The hybrid's gaps of these glasses can miss those of real films by about 2 eV either way. Silica's is 9.9 eV against a measured 8.9 (Afanas'ev and Stesmans, 2000)."], "this_stack": {"electron_barrier_ev": -0.056, "hole_barrier_ev": 4.493, "r2scan_gap_at_one_k_point_ev": 0.214}, "mean_of_all_stacks": {"electron_barrier_ev": 0.359, "hole_barrier_ev": 4.077, "percent_with_a_gap": 90.0}, "partly_crystallised": false, "strongest_bragg_peak_of_the_cations": 0.172, "mean_atom_of_the_channel_faces": {"bonds_to_insulator_anions": 1.938, "bonds_to_insulator_cations": 0.062, "bonds_along_the_face": 0.0, "share_with_under_four_bonds": 0.125}, "largest_force_left_ev_angstrom": 0.294, "quench_ps": 13.8, "structure_from_learned_potential": {"lattice_angstrom": [[11.347, 0.0, 0.0], [0.0, 11.347, 0.0], [0.0, 0.0, 34.651]], "sites_fractional": [["Al", 0.9961, 0.0065, 0.4142], ["Ga", 0.2211, 0.2258, 0.3959], ["Al", 0.008, 0.509, 0.4105], ["Ga", 0.2074, 0.7064, 0.3944], ["Al", 0.5208, 0.0064, 0.4123], ["Ga", 0.724, 0.2279, 0.4104], ["Al", 0.4929, 0.4904, 0.41], ["Ga", 0.7756, 0.7815, 0.4014], ["As", 0.115, 0.3791, 0.3642], ["As", 0.3805, 0.1146, 0.3684], ["As", 0.1168, 0.8793, 0.3687], ["As", 0.381, 0.6229, 0.3668], ["As", 0.621, 0.3711, 0.3689], ["As", 0.8713, 0.1262, 0.3701], ["As", 0.6266, 0.8842, 0.3653], ["As", 0.8754, 0.6233, 0.3679], ["Al", 0.993, 0.2479, 0.3272], ["Ga", 0.2504, 0.995, 0.3277], ["Al", 0.9978, 0.7497, 0.3271], ["Ga", 0.2506, 0.4977, 0.3265], ["Al", 0.498, 0.2478, 0.3277], ["Ga", 0.7544, 0.0054, 0.3266], ["Al", 0.5017, 0.7533, 0.3271], ["Ga", 0.7478, 0.4976, 0.3285], ["As", 0.1246, 0.125, 0.2865], ["As", 0.3754, 0.375, 0.2865], ["As", 0.1246, 0.625, 0.2865], ["As", 0.3754, 0.875, 0.2865], ["As", 0.6246, 0.125, 0.2865], ["As", 0.8754, 0.375, 0.2865], ["As", 0.6246, 0.625, 0.2865], ["As", 0.8754, 0.875, 0.2865], ["Al", 0.0, 0.0, 0.2456], ["Ga", 0.25, 0.25, 0.2456], ["Al", 0.0, 0.5, 0.2456], ["Ga", 0.25, 0.75, 0.2456], ["Al", 0.5, 0.0, 0.2456], ["Ga", 0.75, 0.25, 0.2456], ["Al", 0.5, 0.5, 0.2456], ["Ga", 0.75, 0.75, 0.2456], ["As", 0.1246, 0.375, 0.2047], ["As", 0.3754, 0.125, 0.2047], ["As", 0.1246, 0.875, 0.2047], ["As", 0.3754, 0.625, 0.2047], ["As", 0.6246, 0.375, 0.2047], ["As", 0.8754, 0.125, 0.2047], ["As", 0.6246, 0.875, 0.2047], ["As", 0.8754, 0.625, 0.2047], ["Al", 0.0, 0.25, 0.1637], ["Ga", 0.25, 0.0, 0.1637], ["Al", 0.0, 0.75, 0.1637], ["Ga", 0.25, 0.5, 0.1637], ["Al", 0.5, 0.25, 0.1637], ["Ga", 0.75, 0.0, 0.1637], ["Al", 0.5, 0.75, 0.1637], ["Ga", 0.75, 0.5, 0.1637], ["As", 0.1246, 0.125, 0.1228], ["As", 0.3754, 0.375, 0.1228], ["As", 0.1246, 0.625, 0.1228], ["As", 0.3754, 0.875, 0.1228], ["As", 0.6246, 0.125, 0.1228], ["As", 0.8754, 0.375, 0.1228], ["As", 0.6246, 0.625, 0.1228], ["As", 0.8754, 0.875, 0.1228], ["Al", 0.0001, 0.9998, 0.0818], ["Ga", 0.2564, 0.2464, 0.0822], ["Al", 0.0038, 0.4964, 0.0789], ["Ga", 0.2443, 0.7518, 0.0813], ["Al", 0.5029, 0.9967, 0.0833], ["Ga", 0.7515, 0.2548, 0.0801], ["Al", 0.4974, 0.5011, 0.0799], ["Ga", 0.7488, 0.7488, 0.0817], ["As", 0.1308, 0.3605, 0.0414], ["As", 0.3876, 0.1235, 0.0434], ["As", 0.1136, 0.8707, 0.0391], ["As", 0.3727, 0.6343, 0.0404], ["As", 0.615, 0.3678, 0.0363], ["As", 0.8871, 0.1328, 0.0415], ["As", 0.6184, 0.8691, 0.0415], ["As", 0.8786, 0.6364, 0.0375], ["Al", 0.048, 0.2069, 0.9961], ["Ga", 0.2506, 0.0036, 0.0064], ["Al", 0.9602, 0.7938, 0.9915], ["Ga", 0.2392, 0.5052, 0.0041], ["Al", 0.5278, 0.1994, 0.9931], ["Ga", 0.7412, 0.015, 0.0096], ["Al", 0.4595, 0.7883, 0.9984], ["Ga", 0.7182, 0.5322, 0.0073], ["Ti", 0.0513, 0.287, 0.691], ["Ti", 0.1096, 0.1492, 0.4727], ["B", 0.4143, 0.727, 0.6062], ["O", 0.9614, 0.2035, 0.8844], ["Ti", 0.0036, 0.4929, 0.6186], ["Ti", 0.6357, 0.6677, 0.4773], ["O", 0.4185, 0.8415, 0.6185], ["O", 0.0077, 0.7739, 0.6929], ["O", 0.5127, 0.6606, 0.6014], ["O", 0.6759, 0.359, 0.5471], ["O", 0.7141, 0.1291, 0.6683], ["B", 0.1097, 0.5692, 0.7536], ["B", 0.7388, 0.8471, 0.611], ["O", 0.9097, 0.5652, 0.6534], ["B", 0.1333, 0.4099, 0.8065], ["Ti", 0.0394, 0.9814, 0.6849], ["O", 0.9154, 0.0489, 0.5625], ["O", 0.9145, 0.4189, 0.4363], ["O", 0.6501, 0.6064, 0.9679], ["O", 0.7605, 0.257, 0.6144], ["B", 0.4146, 0.3294, 0.5123], ["O", 0.2288, 0.6919, 0.6601], ["O", 0.1923, 0.2905, 0.9168], ["B", 0.9582, 0.2979, 0.7775], ["O", 0.6723, 0.592, 0.8251], ["B", 0.6037, 0.6812, 0.9415], ["O", 0.872, 0.4075, 0.5034], ["O", 0.8856, 0.8922, 0.421], ["O", 0.3595, 0.8967, 0.9797], ["O", 0.3873, 0.3131, 0.5505], ["O", 0.393, 0.2572, 0.8744], ["O", 0.7456, 0.7676, 0.4553], ["O", 0.4448, 0.4566, 0.8189], ["Ti", 0.4297, 0.0022, 0.6165], ["O", 0.3789, 0.397, 0.4225], ["B", 0.6118, 0.863, 0.6708], ["Ti", 0.051, 0.0003, 0.5852], ["B", 0.7438, 0.2897, 0.7796], ["O", 0.8649, 0.2579, 0.6757], ["Ti", 0.0758, 0.608, 0.9379], ["O", 0.9967, 0.7459, 0.946], ["O", 0.9006, 0.0094, 0.7135], ["O", 0.5463, 0.3842, 0.6103], ["Ti", 0.1669, 0.7618, 0.702], ["O", 0.6102, 0.1186, 0.4336], ["B", 0.2199, 0.6535, 0.6227], ["Ti", 0.7773, 0.4785, 0.5457], ["Ti", 0.3294, 0.2051, 0.9197], ["O", 0.1906, 0.3351, 0.7143], ["B", 0.0567, 0.676, 0.4996], ["O", 0.8575, 0.9129, 0.9786], ["O", 0.3296, 0.4831, 0.961], ["O", 0.5119, 0.2772, 0.4963], ["O", 0.1179, 0.6086, 0.4215], ["O", 0.3414, 0.3959, 0.49], ["O", 0.5683, 0.7995, 0.6996], ["O", 0.0612, 0.3205, 0.7941], ["O", 0.1556, 0.1091, 0.9822], ["O", 0.6396, 0.104, 0.9823], ["Ti", 0.5966, 0.1405, 0.4913], ["O", 0.7822, 0.6573, 0.7212], ["B", 0.6149, 0.081, 0.6509], ["B", 0.4827, 0.8534, 0.8687], ["O", 0.1442, 0.5116, 0.7854], ["B", 0.2397, 0.1637, 0.6118], ["O", 0.1446, 0.7324, 0.5208], ["Ti", 0.4021, 0.911, 0.9235], ["Ti", 0.036, 0.3226, 0.9143], ["O", 0.1805, 0.378, 0.5528], ["O", 0.0164, 0.9559, 0.634], ["O", 0.7374, 0.1867, 0.7573], ["O", 0.9171, 0.0551, 0.9313], ["B", 0.4406, 0.8401, 0.4723], ["O", 0.4068, 0.376, 0.7251], ["O", 0.5563, 0.1308, 0.6212], ["O", 0.1792, 0.9207, 0.5526], ["B", 0.3204, 0.3556, 0.4533], ["O", 0.5347, 0.9352, 0.8935], ["B", 0.8299, 0.9117, 0.8739], ["O", 0.1389, 0.1284, 0.5931], ["O", 0.5531, 0.5862, 0.7529], ["O", 0.8527, 0.3217, 0.7939], ["O", 0.1723, 0.6689, 0.7441], ["O", 0.7106, 0.5901, 0.5158], ["B", 0.1183, 0.8199, 0.5451], ["Ti", 0.3313, 0.9942, 0.5207], ["O", 0.0163, 0.5357, 0.7298], ["O", 0.9976, 0.0118, 0.4682], ["O", 0.4635, 0.8889, 0.4374], ["O", 0.4054, 0.0229, 0.5674], ["O", 0.9827, 0.2919, 0.961], ["O", 0.0477, 0.2736, 0.496], ["Ti", 0.9225, 0.6345, 0.6999], ["O", 0.0587, 0.5552, 0.4995], ["B", 0.3017, 0.3552, 0.7208], ["B", 0.8513, 0.3692, 0.4656], ["O", 0.793, 0.8309, 0.8477], ["O", 0.302, 0.0838, 0.6339], ["Ti", 0.3507, 0.4016, 0.8573], ["O", 0.6103, 0.5557, 0.6709], ["B", 0.7811, 0.2218, 0.6503], ["O", 0.2792, 0.2749, 0.605], ["O", 0.1233, 0.5925, 0.6102], ["O", 0.3072, 0.6754, 0.5969], ["Ti", 0.5993, 0.536, 0.6195], ["Ti", 0.6237, 0.6491, 0.7126], ["O", 0.2269, 0.0999, 0.5033], ["B", 0.3102, 0.5394, 0.9273], ["O", 0.0144, 0.4821, 0.9095], ["O", 0.6995, 0.8202, 0.6475], ["O", 0.9465, 0.457, 0.5684], ["O", 0.8349, 0.8449, 0.533], ["O", 0.6432, 0.6806, 0.9041], ["O", 0.0983, 0.5687, 0.9865], ["O", 0.6504, 0.3581, 0.7837], ["O", 0.6528, 0.1342, 0.545], ["O", 0.1076, 0.1214, 0.4176], ["O", 0.2384, 0.2682, 0.4479], ["Ti", 0.6216, 0.2677, 0.5857], ["Ti", 0.8752, 0.8782, 0.4759], ["O", 0.3354, 0.8652, 0.491], ["O", 0.5146, 0.7633, 0.4906], ["Ti", 0.0425, 0.4141, 0.5244], ["O", 0.58, 0.5714, 0.4411], ["O", 0.5415, 0.8021, 0.839], ["O", 0.7528, 0.0035, 0.493], ["O", 0.1775, 0.9217, 0.7037], ["O", 0.0145, 0.8169, 0.5678], ["O", 0.7682, 0.2831, 0.4587], ["O", 0.3203, 0.043, 0.9166], ["O", 0.8361, 0.7836, 0.5989], ["O", 0.812, 0.8847, 0.9124], ["O", 0.4353, 0.2372, 0.9561], ["O", 0.3729, 0.5054, 0.8952], ["O", 0.0563, 0.3688, 0.6463], ["O", 0.7362, 0.5388, 0.5941], ["O", 0.3707, 0.8213, 0.8808], ["O", 0.2276, 0.6276, 0.9222], ["B", 0.8919, 0.8092, 0.5653], ["B", 0.9217, 0.0952, 0.8928], ["Ti", 0.7644, 0.0112, 0.5458], ["O", 0.5132, 0.7577, 0.9518], ["Ti", 0.5781, 0.4976, 0.7962], ["Ti", 0.834, 0.1502, 0.7187], ["O", 0.9753, 0.7475, 0.482], ["O", 0.2005, 0.3938, 0.8376], ["O", 0.5649, 0.9775, 0.6638], ["O", 0.4748, 0.0488, 0.496], ["B", 0.2772, 0.3264, 0.5687], ["O", 0.6918, 0.9341, 0.589], ["B", 0.8639, 0.9509, 0.9401], ["O", 0.0794, 0.1392, 0.6796], ["O", 0.8838, 0.0167, 0.8644], ["O", 0.9593, 0.2462, 0.7401], ["Ti", 0.6725, 0.7231, 0.8551]]}, "structure_after_r2scan": {"lattice_angstrom": [[11.347, 0.0, 0.0], [0.0, 11.347, 0.0], [0.0, 0.0, 34.651]], "sites_fractional": [["Al", 0.0023, 0.0065, 0.4142], ["Ga", 0.225, 0.2278, 0.3963], ["Al", 0.0111, 0.5083, 0.4115], ["Ga", 0.2098, 0.7054, 0.3965], ["Al", 0.5268, 0.0061, 0.4113], ["Ga", 0.7303, 0.2308, 0.4095], ["Al", 0.5, 0.4923, 0.4113], ["Ga", 0.779, 0.7816, 0.4014], ["As", 0.1184, 0.3801, 0.3652], ["As", 0.3824, 0.115, 0.3694], ["As", 0.1217, 0.8779, 0.3695], ["As", 0.3845, 0.6245, 0.3688], ["As", 0.6249, 0.3729, 0.3695], ["As", 0.8753, 0.1267, 0.3704], ["As", 0.6312, 0.8835, 0.3652], ["As", 0.8777, 0.6226, 0.369], ["Al", 0.9957, 0.25, 0.327], ["Ga", 0.252, 0.9965, 0.3274], ["Al", 0.9989, 0.7502, 0.3272], ["Ga", 0.2534, 0.5, 0.3267], ["Al", 0.4995, 0.2493, 0.3279], ["Ga", 0.7568, 0.0068, 0.326], ["Al", 0.5024, 0.7535, 0.327], ["Ga", 0.7498, 0.4992, 0.3279], ["As", 0.1246, 0.125, 0.2865], ["As", 0.3754, 0.375, 0.2865], ["As", 0.1246, 0.625, 0.2865], ["As", 0.3754, 0.875, 0.2865], ["As", 0.6246, 0.125, 0.2865], ["As", 0.8754, 0.375, 0.2865], ["As", 0.6246, 0.625, 0.2865], ["As", 0.8754, 0.875, 0.2865], ["Al", 0.0, 0.0, 0.2456], ["Ga", 0.25, 0.25, 0.2456], ["Al", 0.0, 0.5, 0.2456], ["Ga", 0.25, 0.75, 0.2456], ["Al", 0.5, 0.0, 0.2456], ["Ga", 0.75, 0.25, 0.2456], ["Al", 0.5, 0.5, 0.2456], ["Ga", 0.75, 0.75, 0.2456], ["As", 0.1246, 0.375, 0.2047], ["As", 0.3754, 0.125, 0.2047], ["As", 0.1246, 0.875, 0.2047], ["As", 0.3754, 0.625, 0.2047], ["As", 0.6246, 0.375, 0.2047], ["As", 0.8754, 0.125, 0.2047], ["As", 0.6246, 0.875, 0.2047], ["As", 0.8754, 0.625, 0.2047], ["Al", 0.0, 0.25, 0.1637], ["Ga", 0.25, 0.0, 0.1637], ["Al", 0.0, 0.75, 0.1637], ["Ga", 0.25, 0.5, 0.1637], ["Al", 0.5, 0.25, 0.1637], ["Ga", 0.75, 0.0, 0.1637], ["Al", 0.5, 0.75, 0.1637], ["Ga", 0.75, 0.5, 0.1637], ["As", 0.1246, 0.125, 0.1228], ["As", 0.3754, 0.375, 0.1228], ["As", 0.1246, 0.625, 0.1228], ["As", 0.3754, 0.875, 0.1228], ["As", 0.6246, 0.125, 0.1228], ["As", 0.8754, 0.375, 0.1228], ["As", 0.6246, 0.625, 0.1228], ["As", 0.8754, 0.875, 0.1228], ["Al", 0.999, 0.0, 0.082], ["Ga", 0.2547, 0.248, 0.0829], ["Al", 0.0034, 0.4974, 0.0793], ["Ga", 0.2433, 0.7519, 0.0817], ["Al", 0.5018, 0.9976, 0.0836], ["Ga", 0.7504, 0.2551, 0.0811], ["Al", 0.4965, 0.5018, 0.0803], ["Ga", 0.7481, 0.7491, 0.0822], ["As", 0.1305, 0.3625, 0.0415], ["As", 0.3846, 0.125, 0.0442], ["As", 0.1107, 0.8686, 0.0394], ["As", 0.3707, 0.6338, 0.0407], ["As", 0.6141, 0.3673, 0.0375], ["As", 0.8842, 0.134, 0.0424], ["As", 0.6168, 0.869, 0.0421], ["As", 0.878, 0.6368, 0.0384], ["Al", 0.0449, 0.2088, 0.9982], ["Ga", 0.2459, 0.0055, 0.0083], ["Al", 0.954, 0.7943, 0.993], ["Ga", 0.2375, 0.5073, 0.0035], ["Al", 0.5234, 0.204, 0.9952], ["Ga", 0.7358, 0.0181, 0.0113], ["Al", 0.4556, 0.7906, 0.0007], ["Ga", 0.7179, 0.5311, 0.0095], ["Ti", 0.0518, 0.3071, 0.6789], ["Ti", 0.118, 0.153, 0.4735], ["B", 0.4241, 0.7146, 0.6126], ["O", 0.9479, 0.2062, 0.8861], ["Ti", 0.9753, 0.5301, 0.6179], ["Ti", 0.6478, 0.667, 0.479], ["O", 0.4276, 0.8323, 0.622], ["O", 0.0201, 0.8124, 0.6975], ["O", 0.5254, 0.6495, 0.609], ["O", 0.667, 0.3859, 0.55], ["O", 0.7194, 0.1361, 0.6645], ["B", 0.1302, 0.6203, 0.7613], ["B", 0.7507, 0.8564, 0.6105], ["O", 0.9204, 0.589, 0.6648], ["B", 0.1536, 0.4365, 0.8015], ["Ti", 0.0589, 0.002, 0.6809], ["O", 0.9276, 0.06, 0.5607], ["O", 0.9201, 0.4176, 0.4388], ["O", 0.6422, 0.6156, 0.9737], ["O", 0.762, 0.2528, 0.6075], ["B", 0.432, 0.3311, 0.513], ["O", 0.2209, 0.6961, 0.6652], ["O", 0.1858, 0.2895, 0.9183], ["B", 0.9812, 0.3337, 0.7662], ["O", 0.6785, 0.5978, 0.8291], ["B", 0.5958, 0.6813, 0.945], ["O", 0.8737, 0.4024, 0.5052], ["O", 0.8898, 0.8936, 0.4215], ["O", 0.3556, 0.8984, 0.9814], ["O", 0.4121, 0.32, 0.5528], ["O", 0.3947, 0.2677, 0.8767], ["O", 0.7517, 0.7681, 0.4563], ["O", 0.4599, 0.4549, 0.8189], ["Ti", 0.4361, 0.9946, 0.616], ["O", 0.3872, 0.3985, 0.4252], ["B", 0.6176, 0.8662, 0.6687], ["Ti", 0.0634, 0.0069, 0.5818], ["B", 0.7701, 0.3127, 0.7766], ["O", 0.8707, 0.2648, 0.6676], ["Ti", 0.0639, 0.6072, 0.9384], ["O", 0.9855, 0.7445, 0.9472], ["O", 0.9245, 0.0364, 0.7114], ["O", 0.5689, 0.3887, 0.6186], ["Ti", 0.1798, 0.79, 0.7048], ["O", 0.6165, 0.119, 0.433], ["B", 0.2156, 0.6577, 0.6274], ["Ti", 0.7931, 0.4828, 0.5456], ["Ti", 0.3287, 0.2144, 0.9219], ["O", 0.1856, 0.38, 0.698], ["B", 0.0678, 0.6761, 0.4987], ["O", 0.8532, 0.9143, 0.9804], ["O", 0.3244, 0.4896, 0.9592], ["O", 0.5278, 0.2816, 0.4962], ["O", 0.1198, 0.6087, 0.424], ["O", 0.3485, 0.3887, 0.4925], ["O", 0.5705, 0.8016, 0.697], ["O", 0.0886, 0.363, 0.7778], ["O", 0.1522, 0.1115, 0.984], ["O", 0.6327, 0.1059, 0.9838], ["Ti", 0.6122, 0.1427, 0.4889], ["O", 0.7882, 0.6973, 0.7275], ["B", 0.6195, 0.0854, 0.648], ["B", 0.4517, 0.8319, 0.87], ["O", 0.1701, 0.5519, 0.7903], ["B", 0.2528, 0.1633, 0.6097], ["O", 0.1549, 0.7328, 0.5202], ["Ti", 0.3979, 0.9112, 0.9261], ["Ti", 0.0276, 0.3207, 0.9163], ["O", 0.2016, 0.3836, 0.5539], ["O", 0.0323, 0.9636, 0.6312], ["O", 0.7637, 0.2079, 0.7552], ["O", 0.909, 0.0551, 0.9324], ["B", 0.454, 0.8378, 0.4728], ["O", 0.4009, 0.4287, 0.7068], ["O", 0.5548, 0.1338, 0.6197], ["O", 0.1902, 0.9204, 0.5524], ["B", 0.3274, 0.3544, 0.455], ["O", 0.5246, 0.9071, 0.8913], ["B", 0.7983, 0.9227, 0.8767], ["O", 0.154, 0.1339, 0.589], ["O", 0.5666, 0.5977, 0.7543], ["O", 0.881, 0.3525, 0.7866], ["O", 0.1945, 0.719, 0.7512], ["O", 0.7304, 0.6043, 0.5208], ["B", 0.1272, 0.8219, 0.5437], ["Ti", 0.346, 0.9955, 0.5187], ["O", 0.0282, 0.5968, 0.7407], ["O", 0.0018, 0.0084, 0.4696], ["O", 0.4807, 0.8885, 0.439], ["O", 0.4193, 0.0069, 0.5668], ["O", 0.9763, 0.2919, 0.9631], ["O", 0.057, 0.2746, 0.4994], ["Ti", 0.9314, 0.6753, 0.7071], ["O", 0.0721, 0.5547, 0.4988], ["B", 0.2969, 0.403, 0.7025], ["B", 0.8549, 0.366, 0.4668], ["O", 0.7535, 0.8461, 0.8504], ["O", 0.3088, 0.0787, 0.6317], ["Ti", 0.3555, 0.4063, 0.8558], ["O", 0.6511, 0.5564, 0.6748], ["B", 0.7851, 0.2238, 0.6434], ["O", 0.297, 0.2742, 0.6053], ["O", 0.1111, 0.6163, 0.6129], ["O", 0.3162, 0.6602, 0.6058], ["Ti", 0.6322, 0.5356, 0.6241], ["Ti", 0.6375, 0.6608, 0.7143], ["O", 0.2338, 0.098, 0.5036], ["B", 0.2993, 0.5445, 0.9259], ["O", 0.0033, 0.4786, 0.9109], ["O", 0.7086, 0.8243, 0.6465], ["O", 0.9621, 0.4771, 0.5648], ["O", 0.8384, 0.8569, 0.5322], ["O", 0.6347, 0.672, 0.9076], ["O", 0.0943, 0.5675, 0.9865], ["O", 0.6734, 0.3735, 0.7845], ["O", 0.6633, 0.1482, 0.5445], ["O", 0.1119, 0.1221, 0.4198], ["O", 0.2423, 0.27, 0.449], ["Ti", 0.6135, 0.2787, 0.5833], ["Ti", 0.8868, 0.8802, 0.4753], ["O", 0.3473, 0.8641, 0.4908], ["O", 0.5255, 0.7606, 0.4922], ["Ti", 0.0616, 0.418, 0.5258], ["O", 0.59, 0.5658, 0.4448], ["O", 0.4994, 0.7646, 0.8414], ["O", 0.7533, 0.0166, 0.4931], ["O", 0.1991, 0.9477, 0.6991], ["O", 0.0203, 0.8229, 0.5648], ["O", 0.7723, 0.2795, 0.4597], ["O", 0.3329, 0.0522, 0.9194], ["O", 0.8445, 0.7896, 0.5973], ["O", 0.7932, 0.8895, 0.9152], ["O", 0.4292, 0.2503, 0.9592], ["O", 0.3615, 0.5137, 0.8927], ["O", 0.0337, 0.3944, 0.6355], ["O", 0.7819, 0.5328, 0.6013], ["O", 0.3405, 0.8232, 0.8858], ["O", 0.2135, 0.6286, 0.9211], ["B", 0.8981, 0.8177, 0.5632], ["B", 0.9032, 0.0998, 0.8947], ["Ti", 0.7738, 0.0266, 0.5452], ["O", 0.5057, 0.7599, 0.9536], ["Ti", 0.5918, 0.5071, 0.7978], ["Ti", 0.8442, 0.1688, 0.7133], ["O", 0.9829, 0.7472, 0.483], ["O", 0.2085, 0.3936, 0.8324], ["O", 0.5734, 0.9812, 0.6624], ["O", 0.4846, 0.0548, 0.4963], ["B", 0.2971, 0.3312, 0.5697], ["O", 0.7087, 0.9498, 0.5907], ["B", 0.854, 0.9522, 0.942], ["O", 0.0955, 0.1607, 0.6709], ["O", 0.8504, 0.0281, 0.8669], ["O", 0.9699, 0.2801, 0.7293], ["Ti", 0.6475, 0.7264, 0.8592]]}, "definitions": "The barrier for holes is the channel's valence edge less the insulator's, and that for electrons is the insulator's conduction edge less the channel's. By our own rule, the glass's valence edge passes over one filled level for every 20 anions, which in oxides usually puts it 0.2 to 0.7 eV under the highest, and with nitrogen can put it further. Its conduction edge passes over up to as many empty levels that are spread over fewer than ten atoms.", "run_times": ["r²SCAN and HSE06 on the channel's crystal in our DFT code (8 atoms): 41 s on 16 vCPUs (AMD EPYC).", "melt, quench and vibrations of the glass with PET-MAD, 6 runs (110 atoms): 1,914 to 2,860 s each on 4 vCPUs (AMD EPYC).", "r²SCAN relaxation of the glass in our DFT code, 6 runs (110 atoms): 242 to 987 s each on 16 vCPUs (AMD EPYC, Intel Xeon).", "levels of the glass in our DFT code, once with HSE06 and twice with dielectric-dependent PBE0, 6 runs (110 atoms): 272 to 730 s each on 16 vCPUs (AMD EPYC, Intel Xeon).", "melt and quench of the insulator on the channel with PET-MAD, 10 runs (243 atoms): 1,064 to 1,293 s each on 16 vCPUs (AMD EPYC).", "r²SCAN relaxation of the stack in our DFT code, 10 runs (243 atoms): 284 to 983 s each on 16 vCPUs (Intel Xeon)."]}